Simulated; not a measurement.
{"material": "amorphous Y₀.₆La₀.₄O₁.₅ on InAs", "family": "amorphous insulators on silicon, germanium and other cubic channels", "design": {"channel": "InAs", "host": "Y", "guest": "La", "share": 0.4, "nitrogen": 0}, "what": "band alignment of amorphous Y₀.₆La₀.₄O₁.₅ and InAs(001), as the mean of 10 stacks", "method": "A stack is periodic, with two abrupt interfaces on InAs(001), and has no native oxide, interlayer, hydrogen or fixed charge. Both of the channel's faces end in In. The insulator has just enough extra anions to take the electrons of the faces' cut bonds. The insulator was melted and quenched between the faces by the learned potential PET-MAD, with every mass set to 25 u, under restraints that keep the channel whole, its back bonds free of anions, the anions apart and the film unpolarised. Then r²SCAN relaxed it for up to about eight steps at one k-point, with the channel's inner planes held, and lined up the two sides by the potentials at their atoms. The insulator's edges are medians over 6 cells of the glass alone, which PET-MAD quenched and r²SCAN relaxed. They are from PBE0 with 1/ε∞ of exact exchange, in one snapshot of PET-MAD's zero-point and 300 K vibrations. The channel's edges are HSE06's at r²SCAN's lattice, with the valence edge raised as spin–orbit coupling raises r²SCAN's. The code is our DFT code, but for the channel's lattice and spin–orbit shift and the glass's ε∞, which are VASP's. The optical permittivity is from r²SCAN in VASP.", "check_against_measurements": {"summary": "This method failed its check, against internal photoemission from one group on 12 channels and photoemission from seven groups on silicon. Between channels, a change in the insulator's conduction edge over the channel's valence edge was 0.68 eV off (root mean square), where 0.5 was allowed and predicting no change gives 0.70. A change of insulator was 0.69 eV off for electrons, against 0.64, and 0.87 for holes, against 0.92. Without silica, both were about twice as far off as predicting no change. Against internal photoemission, the conduction edges of insulators other than silica lay 0.5 eV too low on silicon, on average, and 0.5 eV too high on germanium. Barriers for holes were 0.7 eV too high on average, and Al₂O₃'s and HfO₂'s on silicon 0.9 to 2.3 eV too high. Nine of the alloy channels weren't compared, SiGe among them. The channel's gap, which the barrier for electrons subtracts, is unchecked, as are the density, the permittivity and the bonds.", "properties": {}}, "caveats": ["The potential feels no long-range field, and it sets where the ions near the interface end up, and so the interface's dipole. Melting eight pairs again in r²SCAN moved their mean barriers by up to 0.7 eV, and the standard errors leave that out.", "A stack has a gap if r²SCAN gives it over 0.3 eV at its one k-point. The others are averaged in, and the mean is unsound if they are the majority.", "By our own rule, a cell is partly crystallised if its cations' strongest Bragg peak is over half a perfect crystal's. Glassy ones have 0.15 to 0.4 of it, and some lie between.", "The hybrid's gaps of these glasses can miss those of real films by about 2 eV either way. Silica's is 9.9 eV against a measured 8.9 (Afanas'ev and Stesmans, 2000)."], "percent_of_stacks_with_a_gap": 100.0, "channel_gap_ev": 0.236, "values": {"electron_barrier_ev": 3.129, "hole_barrier_ev": 1.969, "insulator_gap_ev": 5.334, "density_g_cm3": 5.315, "optical_permittivity": 3.901}, "standard_errors_of_sampling": {"electron_barrier_ev": 0.136, "hole_barrier_ev": 0.095, "insulator_gap_ev": 0.094, "density_g_cm3": 0.069, "optical_permittivity": 0.055}, "standard_deviation_between_stacks_ev": 0.267, "with_the_glass_edges_from": {"r2scan": {"electron_barrier_ev": 2.636, "hole_barrier_ev": 1.018}, "hse06": {"electron_barrier_ev": 2.907, "hole_barrier_ev": 1.71}, "dielectric_dependent_pbe0_at_rest": {"electron_barrier_ev": 3.276, "hole_barrier_ev": 2.163}}, "partly_crystallised_but_counted_with_the_rest": {"stacks": "1 of 10", "cells_of_the_glass": "1 of 6"}, "definitions": "The barrier for holes is the channel's valence edge less the insulator's, and that for electrons is the insulator's conduction edge less the channel's. By our own rule, the glass's valence edge passes over one filled level for every 20 anions, which in oxides usually puts it 0.2 to 0.7 eV under the highest, and with nitrogen can put it further. Its conduction edge passes over up to as many empty levels that are spread over fewer than ten atoms.", "run_times": ["r²SCAN and HSE06 on the channel's crystal in our DFT code (8 atoms): 52 s on 16 vCPUs (AMD EPYC).", "melt, quench and vibrations of the glass with PET-MAD, 6 runs (95 atoms): 1,734 to 2,114 s each on 4 vCPUs (AMD EPYC).", "r²SCAN relaxation of the glass in our DFT code, 6 runs (95 atoms): 116 to 530 s each on 16 vCPUs (AMD EPYC, Intel Xeon).", "levels of the glass in our DFT code, once with HSE06 and twice with dielectric-dependent PBE0, 6 runs (95 atoms): 254 to 1,457 s each on 16 vCPUs (AMD EPYC, Intel Xeon).", "melt and quench of the insulator on the channel with PET-MAD, 10 runs (245 atoms): 675 to 1,575 s each on 16 vCPUs (AMD EPYC, Intel Xeon).", "r²SCAN relaxation of the stack in our DFT code, 10 runs (245 atoms): 369 to 1,183 s each on 16 vCPUs (AMD EPYC, Intel Xeon)."]}